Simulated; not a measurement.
{"material": "amorphous SiO₂/largely crystalline HfO₂ with an oxide layer of 50% Ba and 50% Y", "family": "dipole layers between amorphous silica and largely crystalline hafnia", "design": {"dopant": "Y", "codopant": "Ba", "share": 50}, "added_cations_1e14_per_cm2": {"Ba": 3.63, "Y": 3.63}, "method": "Learned potentials made this structure. NEP89 quenched the two films, and PET-MAD relaxed them, and then, with every mass set to 25 u, melted the middle of the stack at 5000 K, held it at 3200 K for 4.5 ps, cooled it to 1400 K in 9 ps and then to 100 K, and relaxed it. r²SCAN at 500 eV (PAW, Γ point, dipole correction) then relaxed it for up to 12 steps, towards 0.12 eV/Å. Atoms tagged 0 stayed where the potentials put them, and those tagged 2 moved as one body. The undoped stacks' and crystalline oxides' values were calculated beforehand in the DFT code, with the same PAW files. A threshold shift is the vacuum step of a blank, which is the same stack with a layer of HfO₂, less this stack's.", "check_against_measurements": "This method missed its check: for six elements, differences between mean shifts were 0.32 V off, where 0.25 was allowed and predicting no change gives 0.44. That supports a large change's direction, and not its size. The other quantities are unchecked. No measured shift was compared for Ba. Measured with Y alone, in other stacks: −0.14 V for 0.1 nm of its oxide, and −0.22 V for 0.7 nm (Zheng et al., IEEE Transactions on Electron Devices, 2022).", "limits": "There is no silicon channel, gate metal or fixed charge, and the layer was put at the interface by hand. The potentials have no explicit long-range electrostatics. PET-MAD's energies favour large dipoles more than r²SCAN's do, so it probably exaggerates differences between layers. The slab's free faces can set its gap. The melt's height is fixed by an assumed volume for each oxide, which the added thickness mostly repeats.", "note": "This is one small glass. Its step scatters from glass to glass by 0.6 to 1.2 V, depending on the layer, so only the mean of many is a prediction. A state's shares are as the DFT code divides it among the atoms, and another division would give other shares.", "zero_of_the_shifts": "The blank only adds HfO₂ to HfO₂, which should shift nothing, yet its vacuum step lies 0.26 ± 0.05 V from that of the stack with no layer, for an unknown cause. So the zero of these shifts is unsure by about that much, and those from the blank were mostly more negative than the measured ones.", "threshold_shift_of_all_cells_V": {"mean": -1.091, "standard_error": 0.063, "cells": 128, "mean_from_the_stack_with_no_layer": -0.827}, "r2SCAN": {"vacuum_step_hafnia_less_silica_eV": 0.271, "slab_gap_eV": 3.844, "highest_filled_state_shares": {"Si": 0.0, "O": 0.96, "Hf": 0.04, "Y": 0.0, "Ba": 0.0}, "lowest_empty_state_shares": {"Si": 0.11, "O": 0.66, "Hf": 0.08, "Y": 0.08, "Ba": 0.07}, "threshold_shift_V": -2.123, "largest_force_left_eV_per_angstrom": 0.086, "dopants": {"Ba": {"effective_coordination_number": 6.18, "oxygen_bond_angstrom": 2.78, "share_of_its_oxygens_on_Si": 0.43, "share_of_its_oxygens_on_Hf": 0.68}, "Y": {"effective_coordination_number": 5.2, "oxygen_bond_angstrom": 2.266, "share_of_its_oxygens_on_Si": 0.29, "share_of_its_oxygens_on_Hf": 0.71}}, "Si_O_Si_bridges": 42, "oxygens_on_one_Si": 11, "O_O_bonds": 0}, "structure_from_the_learned_potentials": {"cell_angstrom": [10.5, 10.5, 29.0], "elements": "Si Si Si O O O O O Si O O O O O O O O O Si O Si O O O Si O O O O O Si O Si O O Si Si O Si Si Si O O O Si O O O Si O O Si O Si Si O O O O O O O O Si O O O Si Si O Si Si Hf O O Hf Hf O Hf O O O O O O Hf O Hf O Hf Hf O O Hf Hf O O O O Hf O O Hf O O O O Hf Hf Hf O Hf O O O O O Hf O O O O O Hf O Hf Hf O Hf O O O Hf O Hf O O O O O Hf O O O O Y Y O Ba O O Y O Ba Ba O O O O Y O Ba", "tags": "101000110010010110110100101010110101100011110110011011010001100101011000122122212221121222221212122211121121112211112121112121221111222221211121111111111111111111", "positions_angstrom": [[5.174, 6.598, 10.837], [5.356, 6.507, 5.626], [5.611, 1.448, 8.874], [4.18, 5.397, 5.465], [1.628, 4.806, 5.393], [1.114, 8.47, 7.56], [4.918, 1.974, 10.231], [7.524, 9.044, 11.068], [8.049, 5.33, 5.838], [6.78, 2.412, 8.291], [9.338, 1.689, 12.6], [6.089, 2.103, 5.774], [2.906, 4.525, 7.689], [2.983, 7.848, 13.981], [0.042, 10.028, 5.761], [8.29, 3.441, 11.107], [6.429, 6.488, 11.746], [6.75, 5.894, 5.032], [3.181, 5.53, 8.944], [5.124, 10.125, 11.443], [1.043, 8.726, 5.968], [4.618, 5.46, 9.801], [2.514, 9.02, 5.408], [9.442, 9.755, 8.094], [0.074, 1.629, 9.376], [4.476, 9.098, 7.312], [3.924, 7.249, 11.631], [7.927, 3.803, 6.346], [0.103, 9.855, 12.549], [8.487, 1.21, 6.543], [9.534, 4.142, 10.402], [1.157, 0.912, 10.405], [0.017, 8.71, 8.718], [10.316, 5.111, 11.438], [3.513, 2.834, 5.752], [2.653, 7.891, 12.434], [8.354, 1.845, 11.371], [0.571, 7.324, 5.307], [4.574, 1.642, 6.125], [4.758, 7.742, 8.146], [4.054, 0.472, 16.396], [9.08, 1.222, 9.993], [6.261, 10.469, 9.108], [5.578, 0.045, 15.84], [0.358, 5.767, 5.746], [0.156, 3.218, 9.674], [0.608, 8.979, 10.154], [5.62, 6.753, 7.208], [9.351, 6.058, 8.272], [2.008, 5.403, 10.031], [8.781, 5.011, 9.3], [4.083, 9.208, 5.731], [6.863, 1.421, 11.824], [1.449, 5.355, 11.567], [9.804, 0.37, 6.965], [9.657, 7.385, 9.104], [4.896, 7.964, 5.007], [0.142, 5.61, 7.367], [4.504, 1.344, 7.73], [5.453, 8.002, 9.66], [2.134, 4.337, 12.547], [0.369, 1.413, 7.67], [4.37, 0.25, 5.307], [5.22, 1.294, 11.697], [9.456, 5.36, 5.011], [1.379, 6.922, 12.098], [3.315, 7.041, 8.312], [1.083, 10.023, 11.283], [6.209, 9.478, 10.378], [8.207, 6.273, 7.158], [3.06, 4.377, 6.066], [7.349, 2.369, 6.754], [8.341, 5.328, 19.939], [9.965, 5.201, 23.937], [6.468, 8.008, 23.992], [7.561, 10.194, 16.158], [1.219, 9.159, 23.561], [9.967, 10.451, 23.938], [8.216, 3.909, 23.566], [3.687, 1.89, 15.693], [1.217, 7.69, 22.171], [1.215, 5.165, 21.979], [2.966, 5.202, 23.933], [8.092, 9.58, 14.269], [5.436, 9.032, 19.301], [2.967, 1.326, 22.463], [9.888, 1.083, 20.289], [8.219, 9.158, 23.566], [6.464, 2.759, 23.993], [6.466, 1.322, 22.468], [1.216, 3.91, 23.561], [8.214, 2.438, 22.179], [0.534, 1.847, 14.937], [2.968, 6.576, 22.463], [3.778, 7.809, 19.143], [4.725, 10.415, 21.98], [6.542, 6.245, 20.412], [2.968, 8.012, 23.988], [4.722, 5.166, 21.981], [4.717, 3.909, 23.563], [2.959, 1.36, 20.38], [9.752, 3.809, 19.953], [1.281, 0.324, 19.732], [8.218, 7.688, 22.177], [7.24, 8.355, 16.782], [0.551, 7.142, 16.045], [8.216, 5.162, 21.983], [9.653, 0.401, 14.038], [6.542, 6.52, 16.883], [1.149, 8.886, 16.848], [4.719, 7.69, 22.175], [9.965, 1.323, 22.466], [7.718, 5.33, 15.787], [3.087, 4.085, 19.619], [5.103, 6.59, 15.519], [5.066, 6.337, 18.366], [8.216, 10.413, 21.983], [8.406, 2.25, 19.384], [6.466, 5.2, 23.94], [5.01, 3.824, 17.757], [2.768, 6.537, 20.307], [7.016, 3.767, 19.6], [1.215, 10.415, 21.979], [10.078, 1.596, 16.75], [9.97, 8.011, 23.989], [4.704, 0.301, 19.807], [4.72, 9.159, 23.564], [1.215, 2.438, 22.172], [1.224, 5.032, 19.864], [2.723, 7.626, 17.501], [8.369, 1.454, 15.341], [10.09, 6.405, 20.337], [6.468, 6.573, 22.467], [4.717, 2.44, 22.174], [9.966, 6.574, 22.465], [6.467, 10.449, 23.942], [2.968, 10.452, 23.932], [1.171, 1.533, 18.018], [2.965, 2.762, 23.987], [2.898, 9.514, 19.664], [5.085, 4.698, 19.557], [0.421, 9.339, 18.615], [9.967, 2.761, 23.99], [8.355, 0.653, 17.887], [2.825, 9.939, 16.193], [2.905, 3.16, 17.556], [2.902, 6.395, 15.677], [10.134, 10.077, 16.006], [9.008, 7.477, 12.117], [1.078, 4.797, 17.914], [6.561, 1.167, 20.223], [2.473, 2.744, 14.04], [9.071, 3.139, 17.518], [5.618, 8.44, 13.793], [6.317, 3.14, 15.563], [4.343, 1.851, 12.883], [4.258, 0.951, 17.945], [2.623, 4.274, 15.556], [2.482, 9.405, 11.831], [9.736, 5.418, 16.782], [8.329, 6.276, 18.172], [8.188, 9.017, 19.634]]}, "structure_after_r2SCAN": {"cell_angstrom": [10.5, 10.5, 29.0], "elements": "Si Si Si O O O O O Si O O O O O O O O O Si O Si O O O Si O O O O O Si O Si O O Si Si O Si Si Si O O O Si O O O Si O O Si O Si Si O O O O O O O O Si O O O Si Si O Si Si Hf O O Hf Hf O Hf O O O O O O Hf O Hf O Hf Hf O O Hf Hf O O O O Hf O O Hf O O O O Hf Hf Hf O Hf O O O O O Hf O O O O O Hf O Hf Hf O Hf O O O Hf O Hf O O O O O Hf O O O O Y Y O Ba O O Y O Ba Ba O O O O Y O Ba", "tags": "101000110010010110110100101010110101100011110110011011010001100101011000122122212221121222221212122211121121112211112121112121221111222221211121111111111111111111", "positions_angstrom": [[5.482, 6.44, 10.694], [5.356, 6.507, 5.626], [5.657, 1.385, 8.842], [4.18, 5.397, 5.465], [1.628, 4.806, 5.393], [1.114, 8.47, 7.56], [5.033, 1.868, 10.238], [7.77, 8.982, 10.874], [8.049, 5.33, 5.838], [6.78, 2.412, 8.291], [9.6, 1.557, 12.573], [6.089, 2.103, 5.774], [2.906, 4.525, 7.689], [3.469, 8.0, 13.832], [0.042, 10.028, 5.761], [8.559, 3.386, 11.175], [6.861, 6.278, 11.371], [6.75, 5.894, 5.032], [3.288, 5.51, 8.926], [5.4, 10.019, 11.388], [1.043, 8.726, 5.968], [4.798, 5.404, 9.61], [2.514, 9.02, 5.408], [9.442, 9.755, 8.094], [0.276, 1.613, 9.355], [4.476, 9.098, 7.312], [4.284, 6.965, 11.63], [7.927, 3.803, 6.346], [0.828, 9.974, 12.547], [8.487, 1.21, 6.543], [9.751, 4.137, 10.429], [1.47, 0.817, 10.178], [0.017, 8.71, 8.718], [10.535, 5.126, 11.453], [3.513, 2.834, 5.752], [3.061, 7.805, 12.306], [8.615, 1.779, 11.366], [0.571, 7.324, 5.307], [4.574, 1.642, 6.125], [4.758, 7.742, 8.146], [4.915, 0.706, 16.378], [9.313, 1.176, 9.984], [6.341, 10.411, 8.999], [6.441, 0.264, 15.849], [0.358, 5.767, 5.746], [0.369, 3.187, 9.717], [0.58, 8.973, 10.177], [5.62, 6.753, 7.208], [9.351, 6.058, 8.272], [2.19, 5.354, 10.064], [8.947, 4.943, 9.306], [4.083, 9.208, 5.731], [7.111, 1.342, 11.736], [1.68, 5.314, 11.611], [9.804, 0.37, 6.965], [9.66, 7.386, 9.086], [4.896, 7.964, 5.007], [0.142, 5.61, 7.367], [4.504, 1.344, 7.73], [5.572, 7.964, 9.593], [2.38, 4.262, 12.54], [0.369, 1.413, 7.67], [4.37, 0.25, 5.307], [5.483, 1.174, 11.644], [9.456, 5.36, 5.011], [1.714, 6.869, 12.164], [3.315, 7.041, 8.312], [1.487, 9.947, 11.098], [6.412, 9.389, 10.252], [8.207, 6.273, 7.158], [3.06, 4.377, 6.066], [7.349, 2.369, 6.754], [9.271, 5.48, 19.873], [10.922, 5.352, 23.871], [7.426, 8.159, 23.926], [8.408, 10.323, 16.186], [2.176, 9.31, 23.495], [10.924, 10.602, 23.872], [9.173, 4.059, 23.5], [4.56, 2.118, 15.668], [2.174, 7.84, 22.105], [2.172, 5.316, 21.913], [3.923, 5.352, 23.867], [8.826, 9.662, 14.29], [6.372, 9.218, 19.192], [3.924, 1.476, 22.397], [10.846, 1.236, 20.226], [9.176, 9.309, 23.5], [7.421, 2.909, 23.927], [7.423, 1.473, 22.402], [2.173, 4.06, 23.495], [9.172, 2.588, 22.113], [1.272, 1.943, 14.846], [3.925, 6.726, 22.397], [4.723, 7.989, 19.046], [5.682, 10.565, 21.914], [7.481, 6.417, 20.335], [3.925, 8.162, 23.922], [5.679, 5.316, 21.915], [5.674, 4.06, 23.497], [3.89, 1.521, 20.311], [10.646, 3.955, 19.891], [2.23, 0.479, 19.678], [9.175, 7.839, 22.111], [8.13, 8.515, 16.86], [1.446, 7.29, 16.046], [9.173, 5.313, 21.917], [10.38, 0.491, 14.015], [7.416, 6.704, 16.767], [2.047, 9.055, 16.771], [5.676, 7.84, 22.109], [10.922, 1.474, 22.4], [8.595, 5.536, 15.642], [4.014, 4.258, 19.575], [5.917, 6.92, 15.436], [6.003, 6.502, 18.275], [9.173, 10.564, 21.917], [9.317, 2.396, 19.382], [7.423, 5.35, 23.874], [5.919, 3.997, 17.704], [3.734, 6.711, 20.225], [7.923, 3.925, 19.55], [2.172, 10.565, 21.913], [10.927, 1.704, 16.73], [10.927, 8.162, 23.923], [5.64, 0.454, 19.767], [5.678, 9.31, 23.498], [2.172, 2.589, 22.106], [2.185, 5.244, 19.809], [3.656, 7.838, 17.407], [9.184, 1.571, 15.358], [11.019, 6.571, 20.252], [7.425, 6.724, 22.401], [5.674, 2.59, 22.107], [10.923, 6.725, 22.398], [7.424, 10.6, 23.876], [3.925, 10.602, 23.865], [2.086, 1.665, 17.92], [3.922, 2.912, 23.921], [3.844, 9.663, 19.631], [6.029, 4.885, 19.509], [1.375, 9.481, 18.547], [10.924, 2.912, 23.924], [9.275, 0.796, 17.877], [3.768, 10.107, 16.056], [3.791, 3.35, 17.541], [3.69, 6.545, 15.618], [10.954, 10.177, 15.961], [9.248, 7.541, 12.157], [1.989, 4.979, 17.868], [7.499, 1.325, 20.163], [3.136, 2.855, 14.064], [9.965, 3.291, 17.446], [5.931, 8.984, 13.932], [7.237, 3.301, 15.6], [4.651, 1.637, 12.887], [5.101, 1.148, 17.924], [3.4, 4.45, 15.501], [2.874, 9.136, 11.344], [10.626, 5.533, 16.709], [9.196, 6.357, 18.067], [9.143, 9.122, 19.595]]}, "run_times": ["melt and quench of 2 cells with the learned potential PET-MAD, 64 runs (162 atoms): 2,029 to 4,530 s each on 4 vCPUs (AMD EPYC, Intel Xeon).", "r²SCAN relaxation, 128 runs (162 atoms): 105 to 1,453 s each on 16 vCPUs (AMD EPYC, Intel Xeon).", "HSE06 single point, 4 runs (162 atoms): 361 to 460 s each on 16 vCPUs (AMD EPYC)."]}